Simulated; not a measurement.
{"formula": "Cu3NiF6", "space_group": "C2/m", "property": "magnetocrystalline anisotropy and orbital moments", "method": {"name": "r²SCAN with spin–orbit coupling, by second variation with a local stand-in for r²SCAN's exchange–correlation kernel in the spins' response", "program": "dft", "known_error": "On insulators with first-row d³ or high-spin d⁵ ions in our tests, it missed the measured anisotropy by up to 0.35 meV per magnetic atom."}, "notes": ["These values belong to the calculated collinear order, which may well not be the real one, and another order would have others.", "The finest k-mesh has 1,152 points, with 150 empty bands and a smearing of 0.1 eV.", "The remaining notes are on the crystal's structure and ground state.", "In our tests on five chlorides and bromides, the gap in r²SCAN with a U was up to 1.5 eV too narrow. We have tested no fluoride, whose gap may be several eV too narrow.", "r²SCAN+U can choose the wrong magnetic order, or give one to a crystal that really has none.", "Where Cu is beyond divalent, the gap and the moments can be false: r²SCAN with a U gave both to LaCuO₃, whose films are paramagnetic metals (Wang et al., arXiv:2504.07369, 2025)."], "caution": "Some of these results are doubtful; see the notes after them.", "values": {"anisotropy_constant_MJ_per_m3": null}, "structure": {"cell": {"a": 5.077, "b": 11.275, "c": 4.779, "beta": 100.74}, "sites": [["Cu", "2a", 0, 0, 0], ["Cu", "4f", 0.25, 0.25, 0.5], ["Ni", "2d", 0, 0.5, 0.5], ["F", "4i", 0.2325, 0, 0.7469], ["F", "8j", 0.2309, 0.3782, 0.7426]], "relaxed_in": "r²SCAN+U (U = 3 eV on Cu and 2.4 eV on Ni)", "starting_structure": "a calculated one from the Alexandria database"}, "ground_state": {"method": "r²SCAN+U", "program": "dft", "energy_above_hull_meV_per_atom": 154, "magnetic_order": "antiferromagnetic"}, "notes_on_the_results": {"notes": ["None of the figures below is given as a value, since r²SCAN loses the gap that the crystal has in its ground state.", "Spin–orbit coupling is added to the collinear state by second variation. In r²SCAN the spin moments within atomic spheres are Cu1 ±0.69, Ni ±1.68, F2 ±0.05 μB. This calculation leaves out the U, so its moments and gap differ from the ground state's. The magnetic atoms are taken to be those of Cu1 and Ni.", "The easiest direction comes out as [−0.93 0 1]. Spins along [0.95 0.05 1] cost 0.336 meV per magnetic atom more, and along [−0.15 1 −0.15], the hardest, 0.406. The barrier between the first two is K = 0.80 MJ/m³, to within about 0.03 from the k-points and their smearing.", "Orbital moments within atomic spheres, in second variation, with the spins along [−0.93 0 1] and then along [0.95 0.05 1], and positive where parallel to the atom's spin: Cu2 0.003 and 0.003; Cu1 0.004 and 0.074; Ni 0.083 and 0.080 μB.", "In the calculated order, spins are parallel out to 3.15 Å, and opposed in all of the Cu1–Ni pairs at 3.80 Å and in all of the Cu1–Cu1 pairs at 4.78 Å. An element's sites are numbered as they come in the structure. The real crystal's pattern can be another.", "The remaining notes are on the crystal's structure and ground state.", "The crystal's relaxation moved far from the starting structure.", "The crystal's relaxation began in space group P-1 with 10 atoms in the primitive cell, and ended within 0.03 Å of the higher symmetry of space group C2/m.", "The lowest calculated mixture of competing phases rests on the fitted energy of Cu, with which that metal's compounds are usually off by 0.1 eV for each of its atoms, and seldom by over 0.3. Alloys and other metal-rich compounds of Cu are left out in r²SCAN+U, and one of them might lower the mixture."]}, "run_times": {"this_property": ["r²SCAN single point with force-theorem magnetic anisotropy, 3 runs (20 atoms, spin-polarised): from 76 s (75 k-points) to 19 min (144 k-points, 1,152-point k-mesh for the non-self-consistent bands) on 16 vCPUs, summing to 22 min.", "pymatgen, Ewald sums of magnetic dipoles: 1 s on 4 vCPUs (Intel Xeon).", "Together these used 5.8 vCPU-hours."]}}